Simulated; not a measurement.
{"property": "capture of carriers at a defect's level", "host": "monoclinic HfO₂", "formula": "HfO2", "space_group": "P2_1/c", "defect": "Sc on a site of Hf next to Y on a site of Hf", "symbol": "Sc_Hf–Y_Hf", "level": "(+1/0)", "series": ["Capture at the levels of Sc_Hf–Y_Hf in monoclinic HfO₂", "Capture at the (+1/0) level of Sc_Hf in monoclinic HfO₂, alone and with a neighbouring defect", "Capture at the (+1/0) level of Y_Hf in monoclinic HfO₂, alone and with a neighbouring defect"], "method": "Every value is calculated by DFT, and not measured, in our plane-wave PAW DFT code. Each is under its method's name: the screened hybrid HSE06; DD-r²SCAN, which is r²SCAN with a share of 1/ε∞ = 0.22 of unscreened exact exchange; the middle-range hybrid HISS; or plain r²SCAN, whose gap is too narrow. The cell has 144 sites, on r²SCAN's lattice, with one mean-value k-point and smooth cutoffs centred on 510 eV (HSE06 and HISS) and 540 eV (DD-r²SCAN and r²SCAN). Each charge's start came from a search of many sites, shapes and spins in r²SCAN and HSE06, on an earlier build. HSE06 relaxed those starts. To find two states that a downhill path joins, one charge's structure is then given the other charge and relaxed. Each method relaxed both states at those spins, and followed each along the line through the minima, with closed shells kept unpolarised. Lower electronic states were searched for at both minima's structures, and not at the other points. The points take a looser SCF tolerance than the default, which moved a test's energy by under 0.2 meV. Where the carrier leaves its orbital on the defect, the difference of the two curves is extended as a straight line. Levels have Kumagai and Oba's correction (Phys. Rev. B 89, 195205), and count from that method's own band edges. The ions beyond the cell are added, as a second vibration that a point charge displaces, to the relaxation energies, Huang–Rhys factors, light, barriers and cross-sections. Cross-sections follow Alkauskas, Yan and Van de Walle (Phys. Rev. B 90, 075202), on each method's anharmonic curves. All take HSE06's electron–phonon coupling with the bands within 26 meV of the edge, uncorrected for the cell's charge, and a point charge's Sommerfeld factor at HSE06's harmonic mean mass. That analysis is by our own code. There is no spin–orbit coupling, dispersion term, vibrational entropy or narrowing of the gap by vibrations.", "lab_check": {"result": "This kind missed most of the marks that were set before it was compared with measurements. Only its levels passed. The figures are HSE06's, mostly for Si, Ge and GaN, and no gate oxide or silicon nitride was checked.", "levels": "Passed in HSE06 and DD-r²SCAN, and missed in the other two. 55 of 57 were found, and missed by 0.13 eV on average (10% of the gap), and by up to 0.67. DD-r²SCAN's missed by 0.13, HISS's by 0.18 and r²SCAN's by 0.28. Differences within a host missed by 0.14 eV, which is 90% of their mean size, though those over 0.2 eV had the right sign in 93% of pairs. The only three in oxides (Ga₂O₃ and ZnO) were all about 0.4 eV too shallow (34 to 71% of their depth). HSE06's gaps of GaN and AlN are 8% too narrow, and the other hybrids' 5 to 16% too wide. Oxides' gaps may be further off.", "relaxation_energies": "Missed. 20 were too large by 0.17 eV on average (53% of the measured mean), as an offset and not a factor, and the other hybrids' were larger still. In GaN about 0.07 eV of that comes from how the measured ones are defined. Changes within a host were good to 28%, and those over 0.1 eV had the right sign in 96% of pairs. Ten phonon energies were 37% too low, largely as they leave out the ions beyond the cell.", "light": "Missed. All 16 energies were too low, by 0.45 eV on average (17%; DD-r²SCAN's missed by 12% and HISS's by 11%) and by up to 1.3 in ZnO, though changes over 0.2 eV within a host all had the right sign. Ten widths in GaN were within 11% on average, but their order was unreliable.", "cross_sections": "Missed badly. 30 of 44 got a value. The 16 that release under three times their relaxation energy were off by a median factor of 10, and by up to 10⁵. The other 14 were off by a median factor of about 6,000, and by up to 10¹⁰ or more, nearly all too low, as were all 7 at attractive centres.", "barriers": "Missed. The cross-sections' own had a value for only 11, which missed by 0.02 eV on average, or as much as their size. Of the 16 classical barriers on the curves, 8 were under 0.1 eV, and the rest were 0.12 to 2.3 eV. So a high barrier or a small cross-section here doesn't show that the real capture is slow."}, "known_error": "A random sample, of 69 levels of 25 defects, was repeated in HSE06 in a cell about twice as large, at one k-point. In gaps over 2 eV the levels moved by 0.3% of the gap on average, the relaxation energies by 1.5% of their mean and the barriers by 5% of theirs. In narrower gaps those were 1.3%, 7% and 27%, the last mostly in a few cases. Cross-sections typically moved under twofold, but at worst by over 10⁵ (in Ge). By the later, fuller set of those repeats, about one in nine distances between the minima, and one in seven Huang–Rhys factors, moved by 10% or more. Searching 26 crossings in all coordinates changed their barriers by about 20% of their mean, and lowered 5 by over 0.1 eV. In a small cell, VASP's HSE06 repeated 172 sums of the two relaxation energies to 0.3% of their mean in the wider gaps, and to 0.5% in the narrower. In one more it ended in another electronic state, and was 55% higher. A barrier that rests on an extended curve is rough. Searching 61 defects again, with three times the random moves, found a lower state at 7 of their 183 stable charges (4%).", "definitions": "Q is the mass-weighted distance along the straight line from the higher charge's minimum (x = 0) to the lower's (x = 1). A charge's relaxation energy is its energy at the other's structure above its own minimum. Its phonon energy is from the cell's curvature along Q about that minimum, and its Huang–Rhys factor counts the phonons in its relaxation. A barrier on the curves is the least classical energy at which the two states meet, with the carrier at its band's edge. Tunnelling or a crossing off the line can make a real activation energy far lower, and a repulsive centre's field adds to it. Marcus's is (released − λ)²/4λ, for the mean relaxation energy λ, where the two are within twofold. A capture is inverted if it releases more than the final charge's relaxation energy. Light's energies are vertical ones, between the level and that band's edge. They're given where they lie in the gap and both charges keep the carrier on the defect, and don't show that it glows. A width is at half height, for a Gaussian. It takes one vibration along the line for all those in the cell, and so is narrower than they would give wherever soft and stiff ones both take part. A cross-section is for direct capture by many phonons alone, into one final structure, and is the coefficient over √(3kT/m), with the density-of-states mass. It leaves out capture through excited or hydrogen-like states, other vibrations, Auger capture and light, so a real one can be far larger. The carrier is taken to be in its band, though many oxides trap holes by themselves. A host's atom between the sites, with an empty site beside it, has sometimes just swung aside by about 1 Å, with its bonds whole. A small v is a vacancy.", "notes_with_values_in_HSE06_unless_they_name_another_method": ["In this host HSE06 traps a hole with no defect, about 0.11 eV from its band's edge. So a defect binds one only by as much as its level is deeper than that.", "Some of these results are doubtful; see the notes after them."], "band_gap_eV": {"HSE06": 5.72, "DD-r²SCAN": 6.58, "HISS": 6.58, "r²SCAN": 4.59}, "level_above_valence_band_eV": {"HSE06": 0.41, "DD-r²SCAN": 0.9, "HISS": 0.94, "r²SCAN": -0.04}, "distance_between_the_minima_u½Å": {"HSE06": 3.04, "DD-r²SCAN": 3.18, "HISS": 3.27, "r²SCAN": 1.96}, "longest_move_of_an_atom_Å": {"HSE06": 0.15, "DD-r²SCAN": 0.16, "HISS": 0.17, "r²SCAN": 0.16}, "part_of_each_relaxation_energy_from_ions_beyond_the_cell_eV": 0.28, "states": [{"charge": 1, "net_spin_μB": 1, "structure_in_HSE06": "One Sc lies on a 7-fold site of Hf, with 7 O at 2.04 to 2.28 Å. One Y lies on a 7-fold site of Hf, with 7 O at 2.16 to 2.33 Å. Those two atoms are 3.38 Å apart. Of the host's other atoms, these have drawn together: O–O from 2.79 to 1.45 Å. Of the host's other atoms, these have drawn apart: Hf–O from 2.14 to 3.14 Å.", "relaxation_is_a_rough_one_from_an_extended_curve_in": "HSE06, DD-r²SCAN, HISS and r²SCAN", "relaxation_energy_eV": {"HSE06": 1.03, "DD-r²SCAN": 1.1, "HISS": 1.35, "r²SCAN": 0.61}, "phonon_energy_meV": {"HSE06": 27, "DD-r²SCAN": 28, "HISS": 29, "r²SCAN": 20}, "Huang_Rhys_factor": {"HSE06": 31.0, "DD-r²SCAN": 32.0, "HISS": 40.0, "r²SCAN": 20.0}}, {"charge": 0, "net_spin_μB": 0, "structure_in_HSE06": "One Sc lies on a 7-fold site of Hf, with 7 O at 2.06 to 2.28 Å. One Y lies on a 7-fold site of Hf, with 7 O at 2.16 to 2.36 Å. Those two atoms are 3.45 Å apart. Of the host's other atoms, these have drawn together: O–O from 2.79 to 1.45 Å. Of the host's other atoms, these have drawn apart: Hf–O from 2.14 to 3.12 Å.", "relaxation_energy_eV": {"HSE06": 1.27, "DD-r²SCAN": 1.36, "HISS": 1.45, "r²SCAN": 0.78}, "phonon_energy_meV": {"HSE06": 31, "DD-r²SCAN": 31, "HISS": 31, "r²SCAN": 33}, "Huang_Rhys_factor": {"HSE06": 35.0, "DD-r²SCAN": 38.0, "HISS": 41.0, "r²SCAN": 18.0}}], "electron_capture": {"reaction": "Sc_Hf–Y_Hf(+1) + e⁻ → Sc_Hf–Y_Hf(0)", "centre": "attractive", "energy_released_eV": {"HSE06": 5.31, "DD-r²SCAN": 5.68, "HISS": 5.64, "r²SCAN": 4.62}, "barrier_rests_on_an_extended_curve_in": "r²SCAN", "barrier_on_the_curves_eV": {"HSE06": "over 2.5", "DD-r²SCAN": "over 2.5", "HISS": "over 2.5", "r²SCAN": "over 2.5"}, "Marcus's_barrier_eV": {"HSE06": "over 2.5", "DD-r²SCAN": "over 2.5", "HISS": "over 2.5", "r²SCAN": "over 2.5"}, "emitted_light_eV": {"HSE06": 4.04, "DD-r²SCAN": 4.32, "HISS": 4.19, "r²SCAN": 3.84}, "its_width_at_0_K_eV": {"HSE06": 0.55, "DD-r²SCAN": 0.56, "HISS": 0.57, "r²SCAN": 0.53}, "doubts_on_the_cross_section": "In HSE06 the capture releases over three times its relaxation energy, where one vibration gives far too little, and other routes usually take over. The coupling along the line is very weak, as it is where symmetry forbids it, so other vibrations, or a band just past the edge, may carry the capture. An attractive centre often captures much faster through its hydrogen-like states.", "direct_multiphonon_cross_section_at_300_K_cm²": {"HSE06": "under 1e-24", "DD-r²SCAN": "under 1e-24", "HISS": "under 1e-24", "r²SCAN": "under 1e-24"}, "in_HSE06": {"coupling_eV_per_u½Å": 0.0004, "coupling_taken_at": "Sc_Hf–Y_Hf(+1)", "Sommerfeld_factor_at_300_K": 10.0}}, "hole_capture": {"reaction": "Sc_Hf–Y_Hf(0) + h⁺ → Sc_Hf–Y_Hf(+1)", "centre": "neutral", "energy_released_eV": {"HSE06": 0.41, "DD-r²SCAN": 0.9, "HISS": 0.94, "r²SCAN": -0.04}, "barrier_rests_on_an_extended_curve_in": "HSE06, DD-r²SCAN, HISS and r²SCAN", "barrier_on_the_curves_eV": {"DD-r²SCAN": 0.01, "HISS": 0.03}, "Marcus's_barrier_eV": {"HSE06": 0.12, "DD-r²SCAN": 0.02, "HISS": 0.04, "r²SCAN": 0.19}, "absorbed_light_that_frees_the_carrier_eV": {"HSE06": 1.68, "DD-r²SCAN": 2.26, "HISS": 2.39, "r²SCAN": 0.74}, "doubts_on_the_cross_section": "A value over 1.4e-14 cm² passes what s-wave scattering allows at 300 K, so it only shows that the capture is very fast.", "direct_multiphonon_cross_section_at_300_K_cm²": {"HSE06": 3e-15, "DD-r²SCAN": 9.6e-14, "HISS": 3.7e-14, "r²SCAN": 5.7e-17}, "its_range_among_the_hybrids_in_decades": 1.5, "in_HSE06": {"coupling_eV_per_u½Å": 0.061, "coupling_taken_at": "Sc_Hf–Y_Hf(+1)", "Sommerfeld_factor_at_300_K": 1.0, "coefficient_at_300_K_cm³_per_s": 2e-08, "cross_section_cm²": {"150 K": 1e-15, "450 K": 5.1e-15}, "its_activation_energy_near_300_K_eV": 0.04}}, "agreement_between_methods": {"the_level_lies": {"in the gap's lower half": "HSE06, DD-r²SCAN and HISS", "outside the gap": "r²SCAN"}, "the_lower_barrier_on_the_curves_is": {"the hole's": "HSE06, DD-r²SCAN, HISS and r²SCAN"}, "the_electron's_capture_is": {"inverted": "HSE06, DD-r²SCAN, HISS and r²SCAN"}, "the_hole's_capture_is": {"not inverted": "HSE06, DD-r²SCAN, HISS and r²SCAN"}, "range_of_λ_among_the_hybrids_as_percent_of_its_mean": 20}, "atoms_in_HSE06": {"orbital_that_takes_the_carrier": "By Löwdin's projections at x = 0.5 and one k-point, which can make like atoms differ, it has 56% on O11 (mostly p), 8% on O14 (mostly p) and 8% on O13 (mostly p), and 6% on the half of the atoms that is furthest from the defect.", "bonds_and_near_distances_that_change_most_Å_from_+1_to_0": ["Hf1–O11 2.212 → 2.070", "Hf2–O11 2.117 → 1.993", "O11–Y1 2.302 → 2.198", "Hf2–O15 2.165 → 2.263", "Hf2–O16 2.086 → 2.181", "O7–Y1 2.273 → 2.358"], "columns": "atom | place at x = 0, in Å from the defect's middle | move to x = 1, in Å | moments at x = 0 and 1, in μB | Bader charges likewise", "nearest_atoms": ["Sc1 | 1.02 -1.33 0.22 | -0.02 0.03 0.00 | 0.00 0.00 | 2.16 2.16", "Y1 | -1.02 1.33 -0.22 | -0.07 0.08 0.03 | 0.01 0.00 | 2.27 2.27", "O1 | 2.81 -2.24 0.55 | 0.00 0.01 -0.01 | 0.00 0.00 | -1.36 -1.36", "O2 | 0.38 -2.67 -1.21 | 0.00 0.01 0.00 | 0.00 0.00 | -1.40 -1.40", "O3 | 2.19 0.40 0.42 | 0.01 0.01 -0.01 | 0.00 0.00 | -0.73 -0.73", "O4 | -0.03 -2.73 1.43 | -0.01 0.02 0.00 | 0.00 0.00 | -1.40 -1.40", "O5 | -2.93 0.37 -0.52 | 0.00 -0.04 -0.04 | 0.02 0.00 | -1.36 -1.37", "O6 | -0.36 -0.11 1.36 | -0.02 0.02 0.00 | 0.00 0.00 | -1.42 -1.42", "O7 | 0.21 -0.13 -1.46 | -0.02 0.01 0.01 | 0.00 0.00 | -1.41 -1.41", "O8 | -1.91 2.19 -2.13 | 0.01 -0.04 -0.06 | 0.03 0.00 | -1.35 -1.36", "O9 | 2.14 -0.09 1.78 | 0.00 0.01 -0.01 | 0.00 0.00 | -0.76 -0.76", "O10 | 0.54 2.63 -1.27 | -0.01 0.01 0.00 | 0.00 0.00 | -1.41 -1.42", "O11 | -2.42 3.00 0.53 | 0.07 0.06 0.01 | 0.76 0.00 | -0.85 -1.36", "O12 | -0.02 2.60 1.46 | 0.06 0.00 0.01 | 0.00 0.00 | -1.41 -1.41", "Hf1 | -1.57 3.71 2.44 | -0.04 -0.05 -0.07 | 0.00 0.00 | 2.77 2.77", "O13 | -2.74 2.15 3.05 | -0.01 -0.01 0.09 | 0.06 0.00 | -1.34 -1.37", "Hf2 | -4.17 4.14 0.22 | 0.14 -0.06 0.01 | 0.00 0.00 | 2.76 2.76", "O14 | -2.83 5.49 -0.52 | -0.03 0.11 0.01 | 0.06 0.00 | -1.34 -1.36", "O15 | -5.20 5.14 -1.40 | 0.02 -0.02 -0.01 | 0.00 0.00 | -1.41 -1.41", "O16 | -5.65 5.22 1.22 | 0.03 -0.02 0.00 | 0.00 0.00 | -1.40 -1.41"]}, "curves_in_HSE06": {"columns": "x | Q in u½Å | the cell's energy in eV above its own minimum, of Sc_Hf–Y_Hf(+1) | of Sc_Hf–Y_Hf(0). Brackets mark a point that the curve leaves out, as one charge's electrons are changing their state there or before it, and a dash one that wasn't obtained.", "points": ["-1.73 | -5.26 | 2.601 | 6.718", "-1.27 | -3.88 | 1.401 | 4.755", "-0.84 | -2.56 | 0.605 | 3.182", "-0.43 | -1.31 | 0.155 | 1.959", "0.00 | 0.00 | 0.000 | 0.981", "0.25 | 0.76 | 0.049 | 0.560", "0.50 | 1.52 | 0.180 | 0.253", "0.75 | 2.28 | (0.338) | 0.064", "1.00 | 3.04 | (0.406) | 0.000", "1.37 | 4.17 | (0.552) | 0.148", "1.74 | 5.31 | (0.991) | 0.611", "2.11 | 6.43 | (1.763) | 1.412", "2.49 | 7.59 | (2.934) | 2.615"]}, "host_crystal": {"primitive_cell_Å": ["5.1136 0.0000 -0.0068", "0.0000 5.1816 0.0000", "-0.8647 0.0000 5.2237"], "supercell_matrix": [[-1, 2, -1], [1, 2, 1], [2, -1, -1]], "nearest_image_Å": 12.4, "means_over_directions_in_r²SCAN": {"optical_permittivity": 4.55, "static_permittivity": 17.6, "mean_longitudinal_optical_phonon_meV": 83}, "masses_of_one_band_and_valley_in_HSE06": {"electron": {"density_of_states": 1.6, "harmonic_mean": 1.3}, "hole": {"density_of_states": 3.1, "harmonic_mean": 2.7}}}, "notes_on_the_results": {"notes_with_values_in_HSE06_unless_they_name_another_method": ["The search for starts, in HSE06 or r²SCAN, met a state a little under its own lowest Sc_Hf–Y_Hf(+1), at this charge or another, in which the host had rearranged further or another defect had formed. That state wasn't taken as a start.", "In r²SCAN the level lies outside the gap, so one of the two charges would give up its carrier to a band.", "With no defect, this host traps two holes in HSE06 as an O–O bond, and this level is little deeper than that, if at all. "]}, "run_times": ["HSE06 relaxation and search for lower electronic states in our DFT code, 3 runs (144 atoms): 29 to 42 s each on one H100.", "HSE06 in our DFT code: both charges' relaxations, the points of both curves, and the searches for lower electronic states (144 atoms): 282 s on one H100.", "HSE06 relaxation of the perfect supercell, and band edges in the primitive cell, in our DFT code (144 atoms): 19 s on one H200.", "HSE06 electron–phonon couplings with the band edges in our DFT code (144 atoms): 131 s on one H100.", "DD-r²SCAN in our DFT code: both charges' relaxations, the points of both curves, and the searches for lower electronic states (144 atoms): 340 s on one H100.", "DD-r²SCAN relaxation of the perfect supercell, and band edges in the primitive cell, in our DFT code (144 atoms): 17 s on one H200.", "HISS in our DFT code: both charges' relaxations, the points of both curves, and the searches for lower electronic states (144 atoms): 319 s on one H100.", "HISS relaxation of the perfect supercell, and band edges in the primitive cell, in our DFT code (144 atoms): 49 s on one H200.", "r²SCAN in our DFT code: both charges' relaxations, the points of both curves, and the searches for lower electronic states (144 atoms): 1,793 s on 32 vCPUs (AMD EPYC 9755).", "r²SCAN relaxation of the perfect supercell, and band edges in the primitive cell, in our DFT code (144 atoms): 20 s on 32 vCPUs (AMD EPYC)."]}